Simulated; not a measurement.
{"formula": "CuScSnSe3", "space_group": "Pnma", "property": "refractive index and optical absorption", "method": {"name": "r²SCAN by independent particles, moved to HSE06's gap, without excitons, local fields, phonons or spin–orbit coupling", "program": "dft", "known_error": "In our tests on 54 crystals with direct gaps over 1.2 eV, it missed the refractive index measured below the gap by 3% on average, while Abbe numbers were about a quarter too high, and absorption near the edge was often only half the measured."}, "notes": ["The onsets share the error of HSE06's gap. In our tests on 80 compounds of Cu or Ag, HSE06 missed the measured gap by 0.35 eV on average, and was usually too narrow.", "The remaining notes are on the crystal's structure and ground state.", "r²SCAN puts Cu's and Ag's filled d levels too high, so such a compound's gap is typically 0.6 to 1.1 eV too narrow, and can close."], "caution": "Some of these results are doubtful; see the notes after them.", "structure": {"cell": {"a": 9.972, "b": 3.947, "c": 14.482}, "sites": [["Cu", "4c", 0.1456, 0.25, 0.1276], ["Sc", "4c", 0.3393, 0.25, 0.4598], ["Sn", "4c", 0.4508, 0.25, 0.8405], ["Se", "4c", 0.225, 0.25, 0.2874], ["Se", "4c", 0.3272, 0.25, 0.0171], ["Se", "4c", 0.4941, 0.25, 0.6128]], "relaxed_in": "r²SCAN", "starting_structure": "a calculated one from the Open Quantum Materials Database"}, "values": {"refractive_index_at_long_wavelengths": 3.02, "electronic_permittivity": 9.15, "refractive_index_at_589_nm": 3.59, "refractive_index_at_589_nm_by_polarisation": {"along a": 3.47, "along b": 3.58, "along c": 3.71}, "birefringence_at_long_wavelengths": 0.147, "birefringence_at_589_nm": 0.239, "abbe_number": null, "onset_of_direct_absorption_at_1_per_μm_eV": 2.15, "onset_above_band_gap_eV": 0.13, "onset_of_direct_absorption_at_10_per_μm_eV": 2.54, "direct_absorption_at_589_nm_per_μm": 0, "efficiency_of_an_ideal_solar_cell_0.5_μm_thick_by_direct_absorption_percent": 17.8}, "ground_state": {"method": "r²SCAN", "program": "dft", "energy_above_hull_meV_per_atom": 24, "magnetic_order": "none"}, "notes_on_the_results": {"notes": ["Every transition is moved up by 0.62 eV, which makes the least direct gap 2.11 eV, as in HSE06. The band gap in HSE06 is 2.02 eV, and without phonons nothing is absorbed between the two.", "The transition across r²SCAN's least direct gap, at Γ, is forbidden or nearly so: its Kane energy 2|p|²/m is under 0.01 eV. The first transition at that point whose mean Kane energy is 1 eV or more lies 0.24 eV higher.", "The polarisations' onsets lie close together: their spread, from where one reaches 1 per μm to where all do, is 0.06 eV.", "Up to 9 eV, the mean ε₂, smoothed by 0.1 eV, has a peak of 13 at 4.3 eV.", "The mean index rises by 0.5182 from 656 to 486 nm, for an Abbe number of 5.0, which doesn't count, since the crystal absorbs at or near those wavelengths.", "Sunlight (AM1.5G) offers 14.2 mA/cm² above the band gap of 2.02 eV, of which a film 500 nm thick on a mirror, with no reflection at its front, absorbs 11.3 by direct transitions. With only the radiative loss of a perfect absorber with that gap, a film's efficiency would be 17.8%.", "Spin–orbit coupling, which is left out, narrows the least direct gap by 0.09 eV, and may move the onsets by as much. The absorption at 589 nm could then be much stronger."]}, "run_times": {"this_property": ["HSE06 single point with band energies (24 atoms, 32 k-points, bands at 5 k-points): 53 s on 32 vCPUs (AMD EPYC).", "r²SCAN single point with independent-particle optics (24 atoms, 36 k-points, 18-point k-mesh for the optics, 309 bands, k·p interpolation between the k-points): 4.0 min on 4 vCPUs (AMD EPYC).", "r²SCAN single point with independent-particle optics (24 atoms, 36 k-points, 1 k-point for the optics, 56 empty bands): 73 s on 4 vCPUs (AMD EPYC).", "Together these used 49 vCPU-minutes."]}}